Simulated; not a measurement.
{"formula": "Pb5Zr2Ti3O15", "space_group": "Pmm2", "property": "second-order optical susceptibility", "method": {"name": "r²SCAN perturbation theory to third order, for the electrons at low frequency with the ions held", "program": "The DFT code, with our own scripts for the figures over directions", "known_error": "In our tests on 17 crystals with gaps over 1.5 eV in r²SCAN, a main entry was typically 15% from the one measured with infrared light and at worst 3 times it, in NaNO₂, and small entries were far rougher."}, "notes": ["The response has local fields but no excitons, and keeps r²SCAN's own gap, which is about 2.4 eV on its k-mesh, though a mesh can miss the band edges.", "d is half of χ⁽²⁾, in Voigt's notation with x, y and z along a, b and c. Symmetry, and Kleinman's at low frequency, gives the entries that aren't listed, and all change sign in the inverted crystal.", "A powder's d is Kurtz and Perry's root mean square over orientations, which ignores phase matching. The largest d is a size, without its sign.", "Miller's ratio is the powder's d over the cube of the mean linear susceptibility.", "Where a cation has a lone pair, as Pb, Bi and Sn can, r²SCAN can greatly overstate the polar distortion, as it did in PbTiO₃ and Sn₂P₂S₆.", "The tests that give the known error had no compound of Pb.", "The values leave out spin–orbit coupling.", "The remaining notes are on the crystal's structure and ground state.", "The gap in r²SCAN is typically 20 to 30% too narrow, by our tests."], "caution": "Some of these results are doubtful; see the notes after them.", "values": {"powder_d_pm_per_V": 13.2, "largest_d_with_pump_and_harmonic_polarised_alike_pm_per_V": 16.2, "light_polarised_for_that_d": "at θ = 55° from z and φ = 0° from x", "d_pm_per_V": {"d31": -14.2, "d32": -12.9, "d33": 0.68}, "refractive_indices_for_light_polarised": {"along a": 2.427, "along b": 2.438, "along c": 2.366}, "miller_ratio_pm_per_V": 0.119}, "measured": ["Measured on PbZr0.4Ti0.6O3 (alloy, P4mm): refractive index 2.5 (film, at 800 nm, ellipsometry)."], "structure": {"cell": {"a": 3.986, "b": 19.749, "c": 4.356}, "sites": [["Pb", "1a", 0, 0, 0], ["Pb", "2g", 0, 0.2096, -0.0001], ["Pb", "2g", 0, 0.4034, -0.0016], ["Zr", "2h", 0.5, 0.1049, 0.4406], ["Ti", "1d", 0.5, 0.5, 0.447], ["Ti", "2h", 0.5, 0.3066, 0.4475], ["O", "1b", 0, 0.5, 0.3573], ["O", "1c", 0.5, 0, 0.3588], ["O", "1d", 0.5, 0.5, 0.8467], ["O", "2g", 0, 0.1051, 0.3404], ["O", "2g", 0, 0.3064, 0.3561], ["O", "2h", 0.5, 0.1039, 0.89], ["O", "2h", 0.5, 0.2108, 0.3495], ["O", "2h", 0.5, 0.3062, 0.8479], ["O", "2h", 0.5, 0.4034, 0.3455]], "relaxed_in": "r²SCAN", "starting_structure": "a calculated one from the Materials Project"}, "ground_state": {"method": "r²SCAN", "program": "dft", "energy_above_hull_meV_per_atom": 27, "magnetic_order": "none"}, "notes_on_the_results": {"notes": ["A polar vibration, at 15 cm⁻¹, is too near zero to tell whether the crystal would distort."]}, "run_times": {"this_property": ["r²SCAN DFPT Raman tensors and χ⁽²⁾ with their ground state (25 atoms, 72 k-points, further k-points of its own for the field's response): 5.8 min on 16 vCPUs (AMD EPYC)."]}}